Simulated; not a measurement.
{"formula": "TiCl3", "space_group": "C2/m", "property": "Bader charges", "method": {"name": "r²SCAN+U+rVV10 (U = 1.4 eV on Ti), with Bader's analysis of the density", "program": "our DFT code", "known_error": "In our tests on over 100 crystals, our DFT code's and VASP's mean charges of an element differed by 0.01 e in the median, and by about 0.3 e at most, in perchlorates, where our DFT code's match a calculation with all the electrons."}, "notes": ["A Bader charge is not an oxidation state: in a salt it's usually smaller, and in an alloy it also counts how the atoms share the space.", "Our own script averages the atoms' charges, and gives any maximum of the density on a bond between two like atoms of a non-metal or metalloid to those atoms.", "The remaining notes are on the crystal's structure and ground state.", "In our tests on five chlorides and bromides, the gap in r²SCAN with a U was up to 1.5 eV too narrow.", "r²SCAN+U+rVV10 can choose the wrong magnetic order, or give one to a crystal that really has none.", "A U can give moments to a compound with one d electron that really has none, as it does the metal SrVO₃, and VO₂, whose ions really pair.", "With a U, an order of the d orbitals can distort a crystal far more than it really does."], "values": {"mean_charges_e": {"Ti": 1.92, "Cl": -0.64}, "mean_basin_volumes_Å3": {"Ti": 9.5, "Cl": 29.0}}, "structure": {"cell": {"a": 6.093, "b": 10.834, "c": 5.868, "beta": 90.01}, "sites": [["Ti", "4g", 0, 0.1607, 0], ["Cl", "4i", 0.153, 0, 0.7602], ["Cl", "8j", 0.1821, 0.3242, 0.7654]], "relaxed_in": "r²SCAN+U+rVV10 (U = 1.4 eV on Ti)", "starting_structure": "a calculated one from the Materials Project"}, "ground_state": {"method": "r²SCAN+U+rVV10", "program": "our DFT code", "energy_above_hull_meV_per_atom": 0, "magnetic_order": "antiferromagnetic"}, "notes_on_the_results": {"notes": ["The remaining notes are on the crystal's structure and ground state.", "The crystal's relaxation began in space group P-31m with 8 atoms in the primitive cell, and didn't keep that symmetry."]}, "run_times": {"this_property": ["Our DFT code, r²SCAN+U+rVV10 single point with Bader charges (16 atoms, 96 k-points, spin-polarised): 26 s on 16 vCPUs (AMD EPYC)."]}}